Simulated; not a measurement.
{"material": "amorphous Zr₀.₈Sn₀.₂O₂ on 4H-SiC", "family": "amorphous insulators on GaN and silicon carbide", "design": {"channel": "4H-SiC", "host": "Zr", "guest": "Sn", "share": 0.2, "nitrogen": 0}, "what": "one periodic stack of amorphous Zr₀.₈Sn₀.₂O₂ and 4H-SiC(0001), with two interfaces", "formula": "Sn6Zr24C120H24O72Si120", "method": "Quenched from the melt with the learned potential PET-MAD, and partly relaxed in r²SCAN with the channel's inner planes held. The barriers use this stack's line-up, HSE06 edges for the channel, and dielectric-dependent PBE0 edges for the vibrating glass. The channel is two mirrored halves, whose backs are capped with hydrogen and face each other across a gap.", "check_against_measurements": {"summary": "Barriers for holes were compared with 18 photoemission values from three groups, mostly of simple oxides on GaN. A change of insulator within one group's values was 0.63 eV off, against 1.03 eV for predicting no change, but among the metal oxides alone it was hardly better than predicting no change. Barriers for electrons failed the same check (1.6 eV off, no better than no change), and oxynitrides, the interface's own dipole and the other properties are unchecked.", "properties": {"barrier for holes": {"bar": "missed, with an error in a change of 0.63 eV, where 0.5 was allowed and predicting no change gives 1.03", "least_change_taken_as_resolved": "0.65 eV"}}, "failed": {"barrier for electrons": "an error in a change of 1.63 eV, against a bar of 0.50 and 1.60 for predicting no change"}}, "known_limit": "Against 12 measured cases on GaN and SiC, ten of this method's conduction edges were within about 0.8 eV, as often high as low. MgO's was about 3 eV too low, and that of an oxide of Al and Ti 1.5 eV too high. So a change in the barrier for electrons between insulators was no better than predicting none.", "caveats": ["By our own rule, a cell is partly crystallised if its cations' strongest Bragg peak is over half a perfect crystal's. Glassy ones have 0.15 to 0.4 of it, and some lie between.", "The hybrid's gaps of these glasses can miss those of real films by about 2 eV either way. Silica's is 9.9 eV against a measured 8.9 (Afanas'ev and Stesmans, 2000), and MgO's barriers on GaN are 2.3 eV for holes and 0.1 for electrons, against a measured 1.2 and 2.8 (Supardan and colleagues, 2019)."], "quench_ps": 13.8, "partly_crystallised": false, "strongest_bragg_peak_of_the_cations": 0.356, "barriers_ev": {"electrons": null, "holes": null}, "r2scan_gap_at_one_k_point_ev": 0.016, "largest_force_left_ev_angstrom": 0.063, "structure_from_learned_potential": {"lattice_angstrom": [[9.228, 5.328, 0.0], [-9.228, 5.328, 0.0], [0.0, 0.0, 43.888]], "sites_fractional": [["Si", 0.0021, 0.5006, 0.6262], ["Si", 0.1675, 0.8331, 0.6242], ["Si", 0.997, 0.9984, 0.6228], ["Si", 0.1663, 0.3353, 0.6269], ["Si", 0.3345, 0.6657, 0.6241], ["Si", 0.3378, 0.1676, 0.6252], ["Si", 0.5005, 0.4984, 0.6266], ["Si", 0.6684, 0.8347, 0.6249], ["Si", 0.5017, 0.9985, 0.6248], ["Si", 0.6684, 0.3317, 0.6255], ["Si", 0.8354, 0.6668, 0.6261], ["Si", 0.834, 0.1642, 0.6232], ["C", 0.1669, 0.6656, 0.6103], ["C", 0.3352, 0.0002, 0.6101], ["C", 0.1688, 0.1683, 0.6117], ["C", 0.3342, 0.4982, 0.6108], ["C", 0.5013, 0.833, 0.6099], ["C", 0.5028, 0.3338, 0.6106], ["C", 0.6679, 0.666, 0.6114], ["C", 0.8319, 0.9989, 0.6084], ["C", 0.6667, 0.1663, 0.6099], ["C", 0.8345, 0.4999, 0.6114], ["C", 0.0, 0.8315, 0.6098], ["C", 0.0011, 0.3342, 0.6106], ["Si", 0.1664, 0.6662, 0.5674], ["Si", 0.3338, 0.0002, 0.5673], ["Si", 0.1674, 0.1676, 0.5679], ["Si", 0.3335, 0.4993, 0.5678], ["Si", 0.5003, 0.8334, 0.5673], ["Si", 0.5006, 0.3335, 0.5676], ["Si", 0.6668, 0.6664, 0.568], ["Si", 0.8325, 0.9994, 0.5665], ["Si", 0.6663, 0.1667, 0.5672], ["Si", 0.8335, 0.5, 0.5679], ["Si", 0.9996, 0.8325, 0.5672], ["Si", 0.0006, 0.334, 0.5676], ["C", 0.1667, 0.5, 0.5528], ["C", 0.3333, 0.8333, 0.5528], ["C", 0.1667, 1.0, 0.5528], ["C", 0.3333, 0.3333, 0.5528], ["C", 0.5, 0.6667, 0.5528], ["C", 0.5, 0.1667, 0.5528], ["C", 0.6667, 0.5, 0.5528], ["C", 0.8333, 0.8333, 0.5528], ["C", 0.6667, 1.0, 0.5528], ["C", 0.8333, 0.3333, 0.5528], ["C", 0.0, 0.6667, 0.5528], ["C", 0.0, 0.1667, 0.5528], ["Si", 0.1667, 0.5, 0.5097], ["Si", 0.3333, 0.8333, 0.5097], ["Si", 0.1667, 1.0, 0.5097], ["Si", 0.3333, 0.3333, 0.5097], ["Si", 0.5, 0.6667, 0.5097], ["Si", 0.5, 0.1667, 0.5097], ["Si", 0.6667, 0.5, 0.5097], ["Si", 0.8333, 0.8333, 0.5097], ["Si", 0.6667, 1.0, 0.5097], ["Si", 0.8333, 0.3333, 0.5097], ["Si", 0.0, 0.6667, 0.5097], ["Si", 0.0, 0.1667, 0.5097], ["C", 0.1667, 0.6667, 0.4953], ["C", 0.3333, 0.0, 0.4953], ["C", 0.1667, 0.1667, 0.4953], ["C", 0.3333, 0.5, 0.4953], ["C", 0.5, 0.8333, 0.4953], ["C", 0.5, 0.3333, 0.4953], ["C", 0.6667, 0.6667, 0.4953], ["C", 0.8333, 0.0, 0.4953], ["C", 0.6667, 0.1667, 0.4953], ["C", 0.8333, 0.5, 0.4953], ["C", 0.0, 0.8333, 0.4953], ["C", 0.0, 0.3333, 0.4953], ["Si", 0.1667, 0.6667, 0.4523], ["Si", 0.3333, 0.0, 0.4523], ["Si", 0.1667, 0.1667, 0.4523], ["Si", 0.3333, 0.5, 0.4523], ["Si", 0.5, 0.8333, 0.4523], ["Si", 0.5, 0.3333, 0.4523], ["Si", 0.6667, 0.6667, 0.4523], ["Si", 0.8333, 0.0, 0.4523], ["Si", 0.6667, 0.1667, 0.4523], ["Si", 0.8333, 0.5, 0.4523], ["Si", 0.0, 0.8333, 0.4523], ["Si", 0.0, 0.3333, 0.4523], ["C", 1.0, 0.5, 0.4381], ["C", 0.1667, 0.8333, 0.4381], ["C", 0.0, 0.0, 0.4381], ["C", 0.1667, 0.3333, 0.4381], ["C", 0.3333, 0.6667, 0.4381], ["C", 0.3333, 0.1667, 0.4381], ["C", 0.5, 0.5, 0.4381], ["C", 0.6667, 0.8333, 0.4381], ["C", 0.5, 1.0, 0.4381], ["C", 0.6667, 0.3333, 0.4381], ["C", 0.8333, 0.6667, 0.4381], ["C", 0.8333, 0.1667, 0.4381], ["Si", 1.0, 0.5, 0.3949], ["Si", 0.1667, 0.8333, 0.3949], ["Si", 0.0, 0.0, 0.3949], ["Si", 0.1667, 0.3333, 0.3949], ["Si", 0.3333, 0.6667, 0.3949], ["Si", 0.3333, 0.1667, 0.3949], ["Si", 0.5, 0.5, 0.3949], ["Si", 0.6667, 0.8333, 0.3949], ["Si", 0.5, 1.0, 0.3949], ["Si", 0.6667, 0.3333, 0.3949], ["Si", 0.8333, 0.6667, 0.3949], ["Si", 0.8333, 0.1667, 0.3949], ["C", 0.1667, 0.6667, 0.3806], ["C", 0.3333, 0.0, 0.3806], ["C", 0.1667, 0.1667, 0.3806], ["C", 0.3333, 0.5, 0.3806], ["C", 0.5, 0.8333, 0.3806], ["C", 0.5, 0.3333, 0.3806], ["C", 0.6667, 0.6667, 0.3806], ["C", 0.8333, 0.0, 0.3806], ["C", 0.6667, 0.1667, 0.3806], ["C", 0.8333, 0.5, 0.3806], ["C", 0.0, 0.8333, 0.3806], ["C", 0.0, 0.3333, 0.3806], ["H", 0.1667, 0.6667, 0.3562], ["H", 0.3333, 0.0, 0.3562], ["H", 0.1667, 0.1667, 0.3562], ["H", 0.3333, 0.5, 0.3562], ["H", 0.5, 0.8333, 0.3562], ["H", 0.5, 0.3333, 0.3562], ["H", 0.6667, 0.6667, 0.3562], ["H", 0.8333, 0.0, 0.3562], ["H", 0.6667, 0.1667, 0.3562], ["H", 0.8333, 0.5, 0.3562], ["H", 0.0, 0.8333, 0.3562], ["H", 0.0, 0.3333, 0.3562], ["Si", 0.0035, 0.5031, 0.9988], ["Si", 0.1659, 0.8374, 0.0], ["Si", 0.0004, 0.0038, 0.0007], ["Si", 0.1692, 0.3371, 0.0008], ["Si", 0.3337, 0.6737, 0.9988], ["Si", 0.3307, 0.1692, 0.0012], ["Si", 0.5036, 0.5066, 0.9987], ["Si", 0.6685, 0.8423, 0.999], ["Si", 0.5008, 0.0053, 0.9987], ["Si", 0.6635, 0.3358, 0.9987], ["Si", 0.8344, 0.6708, 0.9997], ["Si", 0.838, 0.1723, 1.0], ["C", 0.1663, 0.6704, 0.0145], ["C", 0.3343, 0.0028, 0.0144], ["C", 0.1662, 0.1696, 0.0155], ["C", 0.3365, 0.5065, 0.0136], ["C", 0.5004, 0.8388, 0.0139], ["C", 0.4995, 0.3372, 0.0144], ["C", 0.6686, 0.6735, 0.0139], ["C", 0.835, 0.0051, 0.0149], ["C", 0.6679, 0.1709, 0.0135], ["C", 0.8332, 0.5009, 0.0132], ["C", 0.0, 0.8361, 0.0148], ["C", 0.002, 0.3378, 0.0149], ["Si", 0.1665, 0.6671, 0.057], ["Si", 0.3337, 1.0, 0.0571], ["Si", 0.1664, 0.1671, 0.0577], ["Si", 0.3343, 0.5015, 0.0567], ["Si", 0.4999, 0.8343, 0.0567], ["Si", 0.5002, 0.3343, 0.057], ["Si", 0.6669, 0.668, 0.0568], ["Si", 0.8334, 0.0007, 0.0573], ["Si", 0.6667, 0.1674, 0.0567], ["Si", 0.8333, 0.4998, 0.0565], ["Si", 0.9998, 0.8335, 0.0573], ["Si", 0.0002, 0.3341, 0.0573], ["C", 0.1667, 0.5, 0.0716], ["C", 0.3333, 0.8333, 0.0716], ["C", 0.1667, 1.0, 0.0716], ["C", 0.3333, 0.3333, 0.0716], ["C", 0.5, 0.6667, 0.0716], ["C", 0.5, 0.1667, 0.0716], ["C", 0.6667, 0.5, 0.0716], ["C", 0.8333, 0.8333, 0.0716], ["C", 0.6667, 1.0, 0.0716], ["C", 0.8333, 0.3333, 0.0716], ["C", 0.0, 0.6667, 0.0716], ["C", 0.0, 0.1667, 0.0716], ["Si", 0.1667, 0.5, 0.1147], ["Si", 0.3333, 0.8333, 0.1147], ["Si", 0.1667, 1.0, 0.1147], ["Si", 0.3333, 0.3333, 0.1147], ["Si", 0.5, 0.6667, 0.1147], ["Si", 0.5, 0.1667, 0.1147], ["Si", 0.6667, 0.5, 0.1147], ["Si", 0.8333, 0.8333, 0.1147], ["Si", 0.6667, 1.0, 0.1147], ["Si", 0.8333, 0.3333, 0.1147], ["Si", 0.0, 0.6667, 0.1147], ["Si", 0.0, 0.1667, 0.1147], ["C", 0.1667, 0.6667, 0.1291], ["C", 0.3333, 0.0, 0.1291], ["C", 0.1667, 0.1667, 0.1291], ["C", 0.3333, 0.5, 0.1291], ["C", 0.5, 0.8333, 0.1291], ["C", 0.5, 0.3333, 0.1291], ["C", 0.6667, 0.6667, 0.1291], ["C", 0.8333, 0.0, 0.1291], ["C", 0.6667, 0.1667, 0.1291], ["C", 0.8333, 0.5, 0.1291], ["C", 0.0, 0.8333, 0.1291], ["C", 0.0, 0.3333, 0.1291], ["Si", 0.1667, 0.6667, 0.1721], ["Si", 0.3333, 0.0, 0.1721], ["Si", 0.1667, 0.1667, 0.1721], ["Si", 0.3333, 0.5, 0.1721], ["Si", 0.5, 0.8333, 0.1721], ["Si", 0.5, 0.3333, 0.1721], ["Si", 0.6667, 0.6667, 0.1721], ["Si", 0.8333, 0.0, 0.1721], ["Si", 0.6667, 0.1667, 0.1721], ["Si", 0.8333, 0.5, 0.1721], ["Si", 0.0, 0.8333, 0.1721], ["Si", 0.0, 0.3333, 0.1721], ["C", 1.0, 0.5, 0.1863], ["C", 0.1667, 0.8333, 0.1863], ["C", 0.0, 0.0, 0.1863], ["C", 0.1667, 0.3333, 0.1863], ["C", 0.3333, 0.6667, 0.1863], ["C", 0.3333, 0.1667, 0.1863], ["C", 0.5, 0.5, 0.1863], ["C", 0.6667, 0.8333, 0.1863], ["C", 0.5, 1.0, 0.1863], ["C", 0.6667, 0.3333, 0.1863], ["C", 0.8333, 0.6667, 0.1863], ["C", 0.8333, 0.1667, 0.1863], ["Si", 1.0, 0.5, 0.2295], ["Si", 0.1667, 0.8333, 0.2295], ["Si", 0.0, 0.0, 0.2295], ["Si", 0.1667, 0.3333, 0.2295], ["Si", 0.3333, 0.6667, 0.2295], ["Si", 0.3333, 0.1667, 0.2295], ["Si", 0.5, 0.5, 0.2295], ["Si", 0.6667, 0.8333, 0.2295], ["Si", 0.5, 1.0, 0.2295], ["Si", 0.6667, 0.3333, 0.2295], ["Si", 0.8333, 0.6667, 0.2295], ["Si", 0.8333, 0.1667, 0.2295], ["C", 0.1667, 0.6667, 0.2438], ["C", 0.3333, 0.0, 0.2438], ["C", 0.1667, 0.1667, 0.2438], ["C", 0.3333, 0.5, 0.2438], ["C", 0.5, 0.8333, 0.2438], ["C", 0.5, 0.3333, 0.2438], ["C", 0.6667, 0.6667, 0.2438], ["C", 0.8333, 0.0, 0.2438], ["C", 0.6667, 0.1667, 0.2438], ["C", 0.8333, 0.5, 0.2438], ["C", 0.0, 0.8333, 0.2438], ["C", 0.0, 0.3333, 0.2438], ["H", 0.1667, 0.6667, 0.2682], ["H", 0.3333, 0.0, 0.2682], ["H", 0.1667, 0.1667, 0.2682], ["H", 0.3333, 0.5, 0.2682], ["H", 0.5, 0.8333, 0.2682], ["H", 0.5, 0.3333, 0.2682], ["H", 0.6667, 0.6667, 0.2682], ["H", 0.8333, 0.0, 0.2682], ["H", 0.6667, 0.1667, 0.2682], ["H", 0.8333, 0.5, 0.2682], ["H", 0.0, 0.8333, 0.2682], ["H", 0.0, 0.3333, 0.2682], ["O", 0.5005, 0.649, 0.7798], ["Zr", 0.7523, 0.8324, 0.8738], ["Zr", 0.7628, 0.2692, 0.8774], ["O", 0.6431, 0.3337, 0.9611], ["O", 0.0223, 0.7138, 0.7928], ["O", 0.6664, 0.8335, 0.6622], ["Zr", 0.1389, 0.1266, 0.7395], ["O", 0.8513, 0.185, 0.9054], ["O", 0.8302, 0.6636, 0.9629], ["Zr", 0.6758, 0.0182, 0.9321], ["O", 0.0657, 0.6252, 0.852], ["O", 0.0057, 0.5081, 0.6635], ["O", 0.671, 0.3264, 0.6634], ["O", 0.9197, 0.0089, 0.8414], ["Zr", 0.3125, 0.9745, 0.8653], ["O", 0.1665, 0.3325, 0.9644], ["O", 0.5365, 0.5805, 0.8575], ["O", 0.4998, 0.3558, 0.9061], ["Zr", 0.1077, 0.4234, 0.7012], ["O", 0.7826, 0.4308, 0.8465], ["Zr", 0.2933, 0.9897, 0.6919], ["O", 0.2749, 0.0486, 0.9072], ["Zr", 0.4607, 0.1776, 0.9314], ["O", 0.3719, 0.8612, 0.8378], ["O", 0.5235, 0.5142, 0.9621], ["O", 0.3025, 0.8072, 0.8958], ["O", 0.7957, 0.7899, 0.7868], ["O", 0.6298, 0.9827, 0.7185], ["Sn", 0.0518, 0.1984, 0.8611], ["Zr", 0.1142, 0.7623, 0.7515], ["O", 0.3191, 0.7884, 0.7691], ["O", 0.546, 0.4185, 0.8143], ["O", 0.9665, 0.9835, 0.6586], ["O", 0.0324, 0.746, 0.9103], ["O", 0.1511, 0.4991, 0.7926], ["O", 0.5844, 0.1239, 0.9048], ["O", 0.9647, 0.3238, 0.8498], ["O", 0.5108, 0.0252, 0.961], ["O", 0.4989, 0.4846, 0.6635], ["O", 0.3288, 0.5771, 0.719], ["Zr", 0.5613, 0.9531, 0.8178], ["Zr", 0.6781, 0.5244, 0.9334], ["O", 0.6333, 0.8255, 0.8334], ["Zr", 0.8973, 0.6213, 0.8751], ["O", 0.3235, 0.1585, 0.9645], ["Zr", 0.9824, 0.4852, 0.8146], ["Zr", 0.6975, 0.1653, 0.6909], ["O", 0.6316, 0.8828, 0.8985], ["O", 0.0031, 0.0021, 0.9641], ["O", 0.3454, 0.2739, 0.7264], ["Zr", 0.1802, 0.6913, 0.9325], ["O", 0.0192, 0.5031, 0.9618], ["Zr", 0.037, 0.325, 0.9315], ["Sn", 0.2705, 0.6373, 0.8644], ["O", 0.5055, 0.9958, 0.6623], ["Zr", 0.7183, 0.8637, 0.7524], ["O", 0.4657, 0.1929, 0.852], ["Zr", 0.4685, 0.9934, 0.7483], ["Sn", 0.3076, 0.5961, 0.763], ["O", 0.1291, 0.5128, 0.9078], ["Zr", 0.8829, 0.8563, 0.6935], ["O", 0.1715, 0.8411, 0.661], ["Sn", 0.9882, 0.8844, 0.8126], ["O", 0.0731, 0.583, 0.7273], ["O", 0.62, 0.9557, 0.7746], ["O", 0.2477, 0.2947, 0.8441], ["O", 0.1581, 0.345, 0.6638], ["O", 0.3256, 0.6898, 0.9624], ["O", 0.508, 0.148, 0.7126], ["O", 0.6488, 0.7409, 0.7164], ["Zr", 0.5001, 0.3473, 0.6962], ["O", 0.4992, 0.101, 0.7896], ["O", 0.8016, 0.4464, 0.905], ["O", 0.3564, 0.1702, 0.6626], ["O", 0.6871, 0.4608, 0.717], ["O", 0.825, 0.1541, 0.6598], ["O", 0.6706, 0.871, 0.9629], ["O", 0.3408, 0.6663, 0.661], ["O", 0.0897, 0.0336, 0.7811], ["Zr", 0.0711, 0.9443, 0.9273], ["O", 0.8459, 0.1793, 0.9627], ["O", 0.2605, 0.9766, 0.7428], ["O", 0.0996, 0.2936, 0.7328], ["O", 0.9314, 0.9456, 0.8996], ["O", 0.3543, 0.8477, 0.7108], ["O", 0.6735, 0.1404, 0.8388], ["O", 0.8996, 0.9873, 0.7306], ["O", 0.1223, 0.2377, 0.9037], ["O", 0.7446, 0.6632, 0.899], ["Sn", 0.4409, 0.3665, 0.8607], ["O", 0.8307, 0.7207, 0.8415], ["O", 0.9459, 0.7344, 0.7218], ["Zr", 0.6222, 0.6379, 0.8137], ["Zr", 0.4896, 0.7775, 0.6926], ["O", 0.1348, 0.9304, 0.8464], ["O", 0.112, 0.0015, 0.7028], ["O", 0.8438, 0.6694, 0.6641], ["Sn", 0.6231, 0.2825, 0.8126], ["Zr", 0.8802, 0.5373, 0.6992], ["O", 0.8712, 0.3354, 0.7087], ["O", 0.1591, 0.839, 0.9628], ["O", 0.8078, 0.3743, 0.7898]]}, "structure_after_r2scan": {"lattice_angstrom": [[9.228, 5.328, 0.0], [-9.228, 5.328, 0.0], [0.0, 0.0, 43.888]], "sites_fractional": [["Si", 0.002, 0.4997, 0.626], ["Si", 0.1678, 0.8329, 0.6243], ["Si", 0.9958, 0.9965, 0.6233], ["Si", 0.1657, 0.3338, 0.6268], ["Si", 0.3344, 0.6652, 0.6241], ["Si", 0.3371, 0.166, 0.6255], ["Si", 0.5002, 0.4971, 0.6267], ["Si", 0.6665, 0.8332, 0.6249], ["Si", 0.5012, 0.9983, 0.6246], ["Si", 0.6685, 0.3309, 0.6257], ["Si", 0.8354, 0.6659, 0.6262], ["Si", 0.8336, 0.1632, 0.6233], ["C", 0.1662, 0.6644, 0.6102], ["C", 0.3339, 0.9989, 0.6099], ["C", 0.167, 0.1656, 0.6118], ["C", 0.3331, 0.4964, 0.6107], ["C", 0.4993, 0.8314, 0.6096], ["C", 0.5014, 0.3317, 0.6106], ["C", 0.6667, 0.6641, 0.6114], ["C", 0.8303, 0.9969, 0.6084], ["C", 0.6658, 0.165, 0.6097], ["C", 0.8334, 0.4983, 0.6112], ["C", 0.9992, 0.83, 0.6098], ["C", 0.9997, 0.3323, 0.6104], ["Si", 0.1668, 0.6665, 0.5674], ["Si", 0.3341, 0.0005, 0.5673], ["Si", 0.1675, 0.1674, 0.568], ["Si", 0.3337, 0.4995, 0.5678], ["Si", 0.5005, 0.8337, 0.5672], ["Si", 0.5008, 0.3336, 0.5677], ["Si", 0.6671, 0.6665, 0.568], ["Si", 0.8328, 0.9996, 0.5666], ["Si", 0.6667, 0.1669, 0.5672], ["Si", 0.8337, 0.5001, 0.5679], ["Si", 0.9999, 0.8327, 0.5673], ["Si", 0.0008, 0.334, 0.5676], ["C", 0.1667, 0.5, 0.5528], ["C", 0.3333, 0.8333, 0.5528], ["C", 0.1667, 1.0, 0.5528], ["C", 0.3333, 0.3333, 0.5528], ["C", 0.5, 0.6667, 0.5528], ["C", 0.5, 0.1667, 0.5528], ["C", 0.6667, 0.5, 0.5528], ["C", 0.8333, 0.8333, 0.5528], ["C", 0.6667, 1.0, 0.5528], ["C", 0.8333, 0.3333, 0.5528], ["C", 0.0, 0.6667, 0.5528], ["C", 0.0, 0.1667, 0.5528], ["Si", 0.1667, 0.5, 0.5097], ["Si", 0.3333, 0.8333, 0.5097], ["Si", 0.1667, 1.0, 0.5097], ["Si", 0.3333, 0.3333, 0.5097], ["Si", 0.5, 0.6667, 0.5097], ["Si", 0.5, 0.1667, 0.5097], ["Si", 0.6667, 0.5, 0.5097], ["Si", 0.8333, 0.8333, 0.5097], ["Si", 0.6667, 1.0, 0.5097], ["Si", 0.8333, 0.3333, 0.5097], ["Si", 0.0, 0.6667, 0.5097], ["Si", 0.0, 0.1667, 0.5097], ["C", 0.1667, 0.6667, 0.4953], ["C", 0.3333, 0.0, 0.4953], ["C", 0.1667, 0.1667, 0.4953], ["C", 0.3333, 0.5, 0.4953], ["C", 0.5, 0.8333, 0.4953], ["C", 0.5, 0.3333, 0.4953], ["C", 0.6667, 0.6667, 0.4953], ["C", 0.8333, 0.0, 0.4953], ["C", 0.6667, 0.1667, 0.4953], ["C", 0.8333, 0.5, 0.4953], ["C", 0.0, 0.8333, 0.4953], ["C", 0.0, 0.3333, 0.4953], ["Si", 0.1667, 0.6667, 0.4523], ["Si", 0.3333, 0.0, 0.4523], ["Si", 0.1667, 0.1667, 0.4523], ["Si", 0.3333, 0.5, 0.4523], ["Si", 0.5, 0.8333, 0.4523], ["Si", 0.5, 0.3333, 0.4523], ["Si", 0.6667, 0.6667, 0.4523], ["Si", 0.8333, 0.0, 0.4523], ["Si", 0.6667, 0.1667, 0.4523], ["Si", 0.8333, 0.5, 0.4523], ["Si", 0.0, 0.8333, 0.4523], ["Si", 0.0, 0.3333, 0.4523], ["C", 1.0, 0.5, 0.4381], ["C", 0.1667, 0.8333, 0.4381], ["C", 0.0, 0.0, 0.4381], ["C", 0.1667, 0.3333, 0.4381], ["C", 0.3333, 0.6667, 0.4381], ["C", 0.3333, 0.1667, 0.4381], ["C", 0.5, 0.5, 0.4381], ["C", 0.6667, 0.8333, 0.4381], ["C", 0.5, 1.0, 0.4381], ["C", 0.6667, 0.3333, 0.4381], ["C", 0.8333, 0.6667, 0.4381], ["C", 0.8333, 0.1667, 0.4381], ["Si", 1.0, 0.5, 0.3949], ["Si", 0.1667, 0.8333, 0.3949], ["Si", 0.0, 0.0, 0.3949], ["Si", 0.1667, 0.3333, 0.3949], ["Si", 0.3333, 0.6667, 0.3949], ["Si", 0.3333, 0.1667, 0.3949], ["Si", 0.5, 0.5, 0.3949], ["Si", 0.6667, 0.8333, 0.3949], ["Si", 0.5, 1.0, 0.3949], ["Si", 0.6667, 0.3333, 0.3949], ["Si", 0.8333, 0.6667, 0.3949], ["Si", 0.8333, 0.1667, 0.3949], ["C", 0.1667, 0.6667, 0.3806], ["C", 0.3333, 0.0, 0.3806], ["C", 0.1667, 0.1667, 0.3806], ["C", 0.3333, 0.5, 0.3806], ["C", 0.5, 0.8333, 0.3806], ["C", 0.5, 0.3333, 0.3806], ["C", 0.6667, 0.6667, 0.3806], ["C", 0.8333, 0.0, 0.3806], ["C", 0.6667, 0.1667, 0.3806], ["C", 0.8333, 0.5, 0.3806], ["C", 0.0, 0.8333, 0.3806], ["C", 0.0, 0.3333, 0.3806], ["H", 0.1667, 0.6667, 0.3562], ["H", 0.3333, 0.0, 0.3562], ["H", 0.1667, 0.1667, 0.3562], ["H", 0.3333, 0.5, 0.3562], ["H", 0.5, 0.8333, 0.3562], ["H", 0.5, 0.3333, 0.3562], ["H", 0.6667, 0.6667, 0.3562], ["H", 0.8333, 0.0, 0.3562], ["H", 0.6667, 0.1667, 0.3562], ["H", 0.8333, 0.5, 0.3562], ["H", 0.0, 0.8333, 0.3562], ["H", 0.0, 0.3333, 0.3562], ["Si", 0.0022, 0.5005, 0.9989], ["Si", 0.1653, 0.8356, 0.9998], ["Si", 0.9997, 0.0013, 0.0001], ["Si", 0.1691, 0.3353, 0.001], ["Si", 0.3334, 0.6715, 0.9988], ["Si", 0.3301, 0.1669, 0.001], ["Si", 0.5034, 0.5041, 0.9983], ["Si", 0.6678, 0.8385, 0.9993], ["Si", 0.5005, 0.0027, 0.9992], ["Si", 0.663, 0.3331, 0.9988], ["Si", 0.8343, 0.6686, 0.9993], ["Si", 0.8364, 0.1695, 0.0002], ["C", 0.1651, 0.6681, 0.0142], ["C", 0.3331, 0.0, 0.0143], ["C", 0.1651, 0.1668, 0.0152], ["C", 0.3361, 0.5043, 0.0134], ["C", 0.4994, 0.8357, 0.0139], ["C", 0.4983, 0.3345, 0.0142], ["C", 0.6677, 0.6702, 0.0137], ["C", 0.8339, 0.002, 0.0146], ["C", 0.667, 0.1685, 0.0136], ["C", 0.8321, 0.4987, 0.0131], ["C", 0.999, 0.8338, 0.0145], ["C", 0.0007, 0.335, 0.0148], ["Si", 0.1667, 0.6672, 0.0569], ["Si", 0.3337, 0.9998, 0.0571], ["Si", 0.1665, 0.1668, 0.0575], ["Si", 0.3348, 0.5016, 0.0566], ["Si", 0.5001, 0.834, 0.0568], ["Si", 0.5002, 0.3342, 0.057], ["Si", 0.6672, 0.6678, 0.0567], ["Si", 0.8339, 0.0006, 0.0572], ["Si", 0.667, 0.1674, 0.0568], ["Si", 0.8334, 0.4997, 0.0565], ["Si", 1.0, 0.8335, 0.0571], ["Si", 0.0002, 0.3339, 0.0573], ["C", 0.1667, 0.5, 0.0716], ["C", 0.3333, 0.8333, 0.0716], ["C", 0.1667, 1.0, 0.0716], ["C", 0.3333, 0.3333, 0.0716], ["C", 0.5, 0.6667, 0.0716], ["C", 0.5, 0.1667, 0.0716], ["C", 0.6667, 0.5, 0.0716], ["C", 0.8333, 0.8333, 0.0716], ["C", 0.6667, 1.0, 0.0716], ["C", 0.8333, 0.3333, 0.0716], ["C", 0.0, 0.6667, 0.0716], ["C", 0.0, 0.1667, 0.0716], ["Si", 0.1667, 0.5, 0.1147], ["Si", 0.3333, 0.8333, 0.1147], ["Si", 0.1667, 1.0, 0.1147], ["Si", 0.3333, 0.3333, 0.1147], ["Si", 0.5, 0.6667, 0.1147], ["Si", 0.5, 0.1667, 0.1147], ["Si", 0.6667, 0.5, 0.1147], ["Si", 0.8333, 0.8333, 0.1147], ["Si", 0.6667, 1.0, 0.1147], ["Si", 0.8333, 0.3333, 0.1147], ["Si", 0.0, 0.6667, 0.1147], ["Si", 0.0, 0.1667, 0.1147], ["C", 0.1667, 0.6667, 0.1291], ["C", 0.3333, 0.0, 0.1291], ["C", 0.1667, 0.1667, 0.1291], ["C", 0.3333, 0.5, 0.1291], ["C", 0.5, 0.8333, 0.1291], ["C", 0.5, 0.3333, 0.1291], ["C", 0.6667, 0.6667, 0.1291], ["C", 0.8333, 0.0, 0.1291], ["C", 0.6667, 0.1667, 0.1291], ["C", 0.8333, 0.5, 0.1291], ["C", 0.0, 0.8333, 0.1291], ["C", 0.0, 0.3333, 0.1291], ["Si", 0.1667, 0.6667, 0.1721], ["Si", 0.3333, 0.0, 0.1721], ["Si", 0.1667, 0.1667, 0.1721], ["Si", 0.3333, 0.5, 0.1721], ["Si", 0.5, 0.8333, 0.1721], ["Si", 0.5, 0.3333, 0.1721], ["Si", 0.6667, 0.6667, 0.1721], ["Si", 0.8333, 0.0, 0.1721], ["Si", 0.6667, 0.1667, 0.1721], ["Si", 0.8333, 0.5, 0.1721], ["Si", 0.0, 0.8333, 0.1721], ["Si", 0.0, 0.3333, 0.1721], ["C", 1.0, 0.5, 0.1863], ["C", 0.1667, 0.8333, 0.1863], ["C", 0.0, 0.0, 0.1863], ["C", 0.1667, 0.3333, 0.1863], ["C", 0.3333, 0.6667, 0.1863], ["C", 0.3333, 0.1667, 0.1863], ["C", 0.5, 0.5, 0.1863], ["C", 0.6667, 0.8333, 0.1863], ["C", 0.5, 1.0, 0.1863], ["C", 0.6667, 0.3333, 0.1863], ["C", 0.8333, 0.6667, 0.1863], ["C", 0.8333, 0.1667, 0.1863], ["Si", 1.0, 0.5, 0.2295], ["Si", 0.1667, 0.8333, 0.2295], ["Si", 0.0, 0.0, 0.2295], ["Si", 0.1667, 0.3333, 0.2295], ["Si", 0.3333, 0.6667, 0.2295], ["Si", 0.3333, 0.1667, 0.2295], ["Si", 0.5, 0.5, 0.2295], ["Si", 0.6667, 0.8333, 0.2295], ["Si", 0.5, 1.0, 0.2295], ["Si", 0.6667, 0.3333, 0.2295], ["Si", 0.8333, 0.6667, 0.2295], ["Si", 0.8333, 0.1667, 0.2295], ["C", 0.1667, 0.6667, 0.2438], ["C", 0.3333, 0.0, 0.2438], ["C", 0.1667, 0.1667, 0.2438], ["C", 0.3333, 0.5, 0.2438], ["C", 0.5, 0.8333, 0.2438], ["C", 0.5, 0.3333, 0.2438], ["C", 0.6667, 0.6667, 0.2438], ["C", 0.8333, 0.0, 0.2438], ["C", 0.6667, 0.1667, 0.2438], ["C", 0.8333, 0.5, 0.2438], ["C", 0.0, 0.8333, 0.2438], ["C", 0.0, 0.3333, 0.2438], ["H", 0.1667, 0.6667, 0.2682], ["H", 0.3333, 0.0, 0.2682], ["H", 0.1667, 0.1667, 0.2682], ["H", 0.3333, 0.5, 0.2682], ["H", 0.5, 0.8333, 0.2682], ["H", 0.5, 0.3333, 0.2682], ["H", 0.6667, 0.6667, 0.2682], ["H", 0.8333, 0.0, 0.2682], ["H", 0.6667, 0.1667, 0.2682], ["H", 0.8333, 0.5, 0.2682], ["H", 0.0, 0.8333, 0.2682], ["H", 0.0, 0.3333, 0.2682], ["O", 0.4973, 0.6268, 0.7789], ["Zr", 0.7471, 0.814, 0.8729], ["Zr", 0.7565, 0.2497, 0.8791], ["O", 0.6433, 0.3277, 0.961], ["O", 0.0251, 0.7254, 0.7907], ["O", 0.6571, 0.8298, 0.6617], ["Zr", 0.1372, 0.1204, 0.741], ["O", 0.8493, 0.1662, 0.906], ["O", 0.8322, 0.6603, 0.9623], ["Zr", 0.6727, 0.0041, 0.9329], ["O", 0.0634, 0.5968, 0.851], ["O", 0.0037, 0.5032, 0.6631], ["O", 0.6709, 0.3239, 0.6634], ["O", 0.9085, 0.9867, 0.84], ["Zr", 0.3078, 0.9577, 0.8657], ["O", 0.1677, 0.3327, 0.9646], ["O", 0.5286, 0.5578, 0.8567], ["O", 0.5018, 0.3432, 0.9063], ["Zr", 0.1037, 0.4154, 0.7015], ["O", 0.7838, 0.4087, 0.8467], ["Zr", 0.2939, 0.9854, 0.6925], ["O", 0.2737, 0.0369, 0.9075], ["Zr", 0.4592, 0.1663, 0.9325], ["O", 0.3686, 0.8448, 0.8383], ["O", 0.5245, 0.509, 0.9616], ["O", 0.2985, 0.7914, 0.8961], ["O", 0.791, 0.7766, 0.7866], ["O", 0.6269, 0.972, 0.7185], ["Sn", 0.0401, 0.1534, 0.8669], ["Zr", 0.1149, 0.7509, 0.7513], ["O", 0.316, 0.7697, 0.7679], ["O", 0.5456, 0.3985, 0.8139], ["O", 0.9621, 0.9772, 0.6587], ["O", 0.0318, 0.7388, 0.9092], ["O", 0.153, 0.4762, 0.7935], ["O", 0.581, 0.1087, 0.9054], ["O", 0.961, 0.2868, 0.852], ["O", 0.5088, 0.0179, 0.9613], ["O", 0.4969, 0.4814, 0.6635], ["O", 0.3283, 0.5688, 0.7188], ["Zr", 0.5581, 0.9336, 0.8187], ["Zr", 0.6791, 0.5163, 0.9337], ["O", 0.6257, 0.8012, 0.8335], ["Zr", 0.8989, 0.6066, 0.8739], ["O", 0.3213, 0.1544, 0.9642], ["Zr", 0.98, 0.4296, 0.8188], ["Zr", 0.6921, 0.1541, 0.6912], ["O", 0.6353, 0.8727, 0.8983], ["O", 0.9999, 0.9959, 0.9633], ["O", 0.343, 0.2655, 0.7261], ["Zr", 0.1737, 0.6803, 0.9335], ["O", 0.0156, 0.498, 0.9617], ["Zr", 0.0332, 0.3155, 0.9326], ["Sn", 0.2678, 0.6204, 0.8667], ["O", 0.5038, 0.9984, 0.6618], ["Zr", 0.7176, 0.8521, 0.7527], ["O", 0.4651, 0.1759, 0.8527], ["Zr", 0.4655, 0.9811, 0.7489], ["Sn", 0.3037, 0.5763, 0.7633], ["O", 0.1257, 0.5022, 0.9078], ["Zr", 0.8887, 0.8512, 0.6944], ["O", 0.1717, 0.8407, 0.6609], ["Sn", 0.9865, 0.8749, 0.8121], ["O", 0.0686, 0.5688, 0.7266], ["O", 0.6101, 0.9335, 0.7749], ["O", 0.2342, 0.2535, 0.8478], ["O", 0.1566, 0.3407, 0.6636], ["O", 0.3244, 0.6848, 0.9621], ["O", 0.5079, 0.1427, 0.713], ["O", 0.6539, 0.7344, 0.7157], ["Zr", 0.4984, 0.3426, 0.6964], ["O", 0.4979, 0.0855, 0.7902], ["O", 0.804, 0.4351, 0.9047], ["O", 0.3554, 0.1661, 0.6627], ["O", 0.6855, 0.4569, 0.7168], ["O", 0.8225, 0.1505, 0.6596], ["O", 0.6686, 0.859, 0.9628], ["O", 0.3399, 0.6644, 0.6608], ["O", 0.0881, 0.0357, 0.7825], ["Zr", 0.0707, 0.9357, 0.9274], ["O", 0.8416, 0.172, 0.9627], ["O", 0.2592, 0.9658, 0.743], ["O", 0.101, 0.2898, 0.7335], ["O", 0.9423, 0.9477, 0.8958], ["O", 0.3536, 0.8414, 0.7099], ["O", 0.6702, 0.1191, 0.8404], ["O", 0.9007, 0.9801, 0.7316], ["O", 0.124, 0.2261, 0.9076], ["O", 0.7483, 0.6536, 0.8986], ["Sn", 0.4341, 0.3456, 0.8615], ["O", 0.8262, 0.6995, 0.8407], ["O", 0.9507, 0.7272, 0.7204], ["Zr", 0.62, 0.6169, 0.813], ["Zr", 0.4868, 0.7653, 0.6932], ["O", 0.1292, 0.9101, 0.8467], ["O", 0.1129, 0.9985, 0.7032], ["O", 0.8426, 0.6653, 0.6639], ["Sn", 0.6233, 0.2637, 0.814], ["Zr", 0.8774, 0.5277, 0.6988], ["O", 0.867, 0.3254, 0.7082], ["O", 0.1577, 0.8352, 0.9623], ["O", 0.81, 0.3399, 0.7916]]}, "definitions": "The barrier for holes is the channel's valence edge less the insulator's, and that for electrons is the insulator's conduction edge less the channel's. By our own rule, the glass's valence edge passes over one filled level for every 20 anions, which in oxides usually puts it 0.2 to 0.7 eV under the highest, and with nitrogen can put it further. Its conduction edge passes over up to as many empty levels that are spread over fewer than ten atoms.", "notes_on_the_results": {"why_null": "Most of this design's stacks have no gap, so charge can cross their interfaces and pin the line-up. The mean barriers are left null, as are those of each stack with no gap."}, "run_times": ["r²SCAN and HSE06 on the channel's crystal (8 atoms): 8 s on 16 vCPUs (Intel Xeon).", "melt, quench and vibrations of the glass with PET-MAD, 6 runs (105 atoms): 2,081 to 3,328 s each on 4 vCPUs (AMD EPYC).", "r²SCAN relaxation of the glass in the DFT code, 6 runs (105 atoms): 157 to 739 s each on 16 vCPUs (AMD EPYC, Intel Xeon).", "levels of the glass in the DFT code, once with HSE06 and twice with dielectric-dependent PBE0, 6 runs (105 atoms): 251 to 497 s each on 16 vCPUs (AMD EPYC, Intel Xeon).", "melt and quench of the insulator on the channel with PET-MAD, 10 runs (270 atoms): 1,268 to 1,880 s each on 16 vCPUs (AMD EPYC).", "r²SCAN relaxation of the stack in the DFT code, 10 runs (366 atoms): 175 to 508 s each on 16 vCPUs (AMD EPYC, Intel Xeon)."]}